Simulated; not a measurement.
{"formula": "Cu2GeSe3", "space_group": "Cc", "property": "point defect", "of": {"defect": "Ge on Se's site", "site": ["Se", "4a", 0.3798, 0.0847, 0.1314]}, "method": {"name": "HSE06 supercell at one k-point, with the atoms held where r²SCAN left them after a search in PBEsol, and corrected for its size", "program": "VASP 6.6.1, with our DFT code for the band gap and the permittivities, and pydefect 0.10.1 for the correction", "known_error": "This sort of defect wasn't checked systematically, but donors' levels deeper than 0.1 eV were 0.3 eV from measured ones on average, and anion vacancies' 0.5 eV; those tests had no host whose gap r²SCAN closes."}, "notes": ["Only the nearest neighbours are listed, so longer bonds may be left out.", "The remaining notes are on the crystal's structure and ground state.", "r²SCAN puts Cu's and Ag's filled d levels too high, so such a compound's gap is typically 0.6 to 1.1 eV too narrow, and can close."], "caution": "Some of these results are doubtful; see the notes after them.", "structure": {"cell": {"a": 6.784, "b": 11.822, "c": 6.826, "beta": 109.16}, "sites": [["Cu", "4a", 0, 0.0842, 0], ["Cu", "4a", 0.0117, 0.2521, 0.5025], ["Ge", "4a", 0.0228, 0.4129, 0.0196], ["Se", "4a", 0.3798, 0.0847, 0.1314], ["Se", "4a", 0.3851, 0.2498, 0.6321], ["Se", "4a", 0.3931, 0.4151, 0.1281]], "relaxed_in": "r²SCAN", "starting_structure": "a measured one from the Crystallography Open Database"}, "values": {"host_band_gap_eV": 0.46, "stable_charges": [0, -1], "further_charges_may_be_stable": true, "transition_levels": [{"charges": "0/-1", "above_valence_band_eV": null, "below_conduction_band_eV": null}]}, "ground_state": {"method": "r²SCAN", "program": "our DFT code", "energy_above_hull_meV_per_atom": 12, "magnetic_order": "none"}, "notes_on_the_results": {"notes": ["Charges from 0 to −2 were calculated, in a supercell of 48 atoms whose images lie 10.4 Å apart. There, at one mean-value k-point, away from Γ, VASP relaxed eight defect structures with PBEsol, and then, with r²SCAN, the best at each charge that the defect held. A relaxation stops, often at its first step in the second functional, once it is predicted to gain under 4 meV more in the first or 8 meV in the second, and that gain is counted. One that runs out of steps may have up to 50 meV left. The size correction (after Kumagai and Oba) uses a static permittivity of 14.4 to 19.3 by axis, from our DFT code's perturbation theory with r²SCAN. That functional gives this crystal a direct gap of only 0.12 eV, so the permittivity is a rough one, from a coarse k-mesh that avoids the points of high symmetry. Of three sites it is on the one that is lowest at a charge of −2, by 0.62 and 0.98 eV in PBEsol. Its other charges were started only there, and on another site its levels may differ.", "VASP then ran HSE06 on two of the defect's structures and on the perfect cell, with the atoms held. Those are the states that were stable in r²SCAN or might become so, and the hybrid hasn't tested any other charge. The valence-band top is the perfect cell's highest level, moved by r²SCAN's step from its k-point to the true top, and the gap of 0.5 eV is HSE06's by our DFT code.", "As the Fermi level rises through the gap, the defect's charge goes from 0 to −1. (0/−1) isn't settled: at a charge of 0, a further hole may well be held like the one before it, but this method can't show by how much. It isn't known whether the defect can turn positive.", "Counting from the valence-band top, the study from r²SCAN's energies, in the same gap, has (0/−1) not settled; (−1/−2) not settled. Not all of that study's levels are settled.", "At a charge of −1, with one unpaired electron and 51% of the atoms' spin on one Ge and two Cu, it has 2 Cu at 2.35 Å and 2 Ge at 2.46 Å, where Se had 2 Cu at 2.42 Å and 2 Ge at 2.48 to 2.51 Å, and lies 0.3 Å off the site."]}, "run_times": {"this_property": ["Our DFT code, r²SCAN single point (12 atoms, 36 k-points): 11 s on 4 vCPUs (Intel Xeon 6975P-C).", "Our DFT code, HSE06 single point with band energies, 2 runs (12 atoms, 4×4×4 k-mesh): 3.0 min (bands at 4 k-points) and 3.8 min (bands at 5 k-points) on 16 vCPUs (AMD EPYC).", "Our DFT code, HSE06 single point (12 atoms, 4×4×4 k-mesh): 2.2 min on 16 vCPUs (AMD EPYC).", "Our DFT code, r²SCAN single point with band energies (12 atoms, 80 k-points, bands at 4 k-points): 23 s on 4 vCPUs (AMD EPYC).", "Our DFT code, r²SCAN DFPT permittivity and Born charges with their ground state (12 atoms, 36 k-points): 4.6 min on 16 vCPUs (AMD EPYC).", "Our DFT code, r²SCAN DFPT Γ-point phonons with their ground state (12 atoms, 36 k-points): 34 min on 16 vCPUs (AMD EPYC).", "pydefect, finite-size charge corrections, 8 runs: 2 to 3 s each on 4 vCPUs (AMD EPYC), summing to 19 s.", "Its runs, timed or not, include those on the perfect crystal, and the semilocal search for the defect's structures."]}}